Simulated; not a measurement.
{"formula": "Ti4CuZn", "space_group": "P4/mmm", "property": "optical response and colour of a metal", "method": {"name": "r²SCAN", "program": "dft", "known_error": "In our tests on 21 metals, its reflectance near 633 nm missed the measured one by 4 percentage points in the median, but by 19 to 28 in copper, TiN and AuAl₂, and in an earlier test by 38 in VN."}, "notes": ["The spectrum is that of independent particles, without local fields or spin–orbit coupling. The free electrons' damping isn't calculated, but taken as 0.1 eV. The transitions between bands are smeared by 0.1 eV, and their lifetimes, which would smooth peaks and dips, are left out.", "A reflectance is a flat surface's at normal incidence, and the colour is that of its mirror reflection in daylight. They and ε are means over polarisations. The film is free-standing and has that mean ε, and the sunlight is AM1.5G. The sphere is far smaller than the wavelength, and a value for a range is a mean over photon energy. The dip is the lowest clear local minimum from 390 to 750 nm, and its place is only rough.", "The lowest plasmon is taken as the first energy at which ε₁ rises through zero with an ε₂ under 2, or under 5 if that zero is sharp. The strongest peak of energy loss can lie far higher."], "structure": {"cell": {"a": 2.949, "c": 10.789}, "sites": [["Ti", "2g", 0, 0, 0.3334], ["Ti", "2h", 0.5, 0.5, 0.1579], ["Cu", "1a", 0, 0, 0], ["Zn", "1d", 0.5, 0.5, 0.5]], "relaxed_in": "r²SCAN", "starting_structure": "a calculated one from the Open Quantum Materials Database"}, "values": {"unscreened_plasma_energy_of_free_electrons_eV": 3.03, "least_unscreened_plasma_energy_over_polarisations_eV": 2.62, "polarisation_of_plasmon_and_onset": "across c", "lowest_plasmon_eV": 5.49, "interband_onset_eV": null, "reflectance_percent": {"450 nm": 56, "550 nm": 59, "633 nm": 59, "650 nm": 59}, "permittivity_at_633_nm": {"ε1": 2.8, "ε2": 28}, "dip_in_reflectance": {"wavelength_nm": 400, "reflectance_percent": 45}, "interband_ε2": {"0.5 eV": 42, "0.75 eV": 30, "1 eV": 39, "1.25 eV": 36, "1.5 eV": 28, "2 eV": 29, "3 eV": 12, "5 eV": 5.9}, "colour_CIELAB": {"L*": 81, "a*": -2, "b*": 4, "C*": 4}, "sunlight_absorbed_by_an_opaque_piece_percent": 42, "daylight_through_a_10_nm_film_percent": 17, "width_of_hyperbolic_range_eV": 0.0, "absorption_of_a_small_sphere_in_water_um2_per_um3": {"400 to 700 nm": 15, "700 to 1350 nm": 4.1}, "mean_interband_ε2_from_800_to_2500_nm": 35}, "ground_state": {"method": "r²SCAN", "program": "dft", "energy_above_hull_meV_per_atom": 1, "magnetic_order": "none"}, "notes_on_the_results": {"notes": ["The free electrons' plasma energy is 3.03 eV (3.2 across c and 2.6 along c). The plasmon is given for light polarised across c, where the crystal conducts best. That polarisation's ε₁ first rises through zero at 0.63 eV, but with an ε₂ of 31 that is too damped to count as a plasmon. The lowest zero that is sharp, or has little loss, is the plasmon at 5.49 eV. By axis, the lowest plasmons are: 5.49 eV (a zero at 0.63 eV is too damped) across c and 7.28 eV (a zero at 0.67 eV is too damped) along c.", "Up to 8 eV, the mean ε₂ of the transitions between bands has local peaks of 15 at 3.7 eV and 8.8 at 5.9 eV. For light polarised across c, the ε₂ of the transitions between bands is already over 1 at 0.3 eV, the lowest energy that is looked at, so no onset is given. A clear window, in which it stays under 1 just above the plasmon, is looked for only where the plasmon lies under 5 eV.", "At 633 nm, by axis, ε is 7.4 + 32i across c and −6.4 + 21i along c. Depending on the polarisation, it reflects 58% across c and 61% along c, a contrast of 2 points by the unrounded values.", "The absorption of a small sphere of it in water has no strong, clear peak between 0.5 and 5 eV, but rises to 90 μm² per μm³ by 5 eV. The sphere's plasmon needs ε₁ near −3.5 and a small ε₂.", "From 1.35 eV to 2.08 eV, ε₁ is negative for one polarisation and positive for another, and that is the widest of several such stretches. But to count as hyperbolic it has to be larger in size than ε₂ in both, and no such range is 0.05 eV wide. Within that stretch it comes nearest at 1.91 eV, where ε is 8.6 + 31i across c and −6.5 + 23i along c."]}, "run_times": {"this_property": ["r²SCAN single point with independent-particle optics (6 atoms, 676 k-points, 49 empty bands, k·p interpolation between the k-points): 7.2 min on 4 vCPUs (AMD EPYC)."]}}